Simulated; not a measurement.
{"property": "adsorption energy", "adsorbate": "MeCHO", "adsorbate_name": "acetaldehyde", "adsorbate_formula": "C2H4O", "surface": "Ru(0001), with a quarter layer of O in hcp hollows (2×2)", "series": ["Adsorption of aldehydes and ketones on Ru(0001), with a quarter layer of O in hcp hollows (2×2), changing the groups on the carbonyl", "Adsorption of MeCHO on metals with adsorbed O, changing the metal, with its usual cover of O", "Adsorption of MeCHO on the metals, nitrides and oxides that meet in selective deposition, changing the surface", "Adsorption of MeCHO on Ru(0001), changing how the surface is ended"], "definition": "The energy of the slab with one adsorbate, less those of the relaxed clean slab and the free adsorbate, so that a negative one means binding. It has no zero-point, thermal or spin–orbit term.", "method": "Plane-wave PAW DFT, with a dipole correction and Gaussian smearing of 0.2 eV, extrapolated to none. r²SCAN+rVV10 relaxed the slabs at a cutoff of 570 eV with a shifted 2×2 mesh, and their energies are single points with a shifted 3×3 mesh. rev-vdW-DF2 and vdW-DF2 each relaxed the lowest structure and its references again, with no search of its own (so a looser form may be lower in it) and with the slab scaled to its own lattice, at 510 eV (570 for vdW-DF2). The free adsorbate is in a box, at Γ with 0.01 eV of smearing. The DFT code's cutoffs are the middle of a smooth edge, and its single points have its search for lower electronic states. The slab's runs have no spin.", "slab": "The slab was cut from the bulk crystal, with 4 atomic layers. The lowest 2 are held at the bulk's places. Its cell has 64 Ru and 4 O, and one adsorbate on one side, which is 0.99 per nm².", "search": "The learned potential PET-MAD with D3 and another learned potential proposed poses from 240 starts and 48 further moves. DFT took a few steps in 10 trials, and went on to relax 4. The search was for the whole molecule, and didn't look for its reactions, whose products may lie much lower. Starts were put in contact, so a barrier may lie between the gas and a structure here.", "known_errors": "This sort of face wasn't checked against measurements. On others r²SCAN+rVV10 mostly bound small adsorbates too strongly, with mean errors of 23% for atoms, radicals and CO on bare metals, 31% for other molecules there and 41% on bare conducting compounds. Against the RPA on its own structures, on Cu, Ru, Mo and TiN, r²SCAN+rVV10 bound molecules more strongly by 0.42 eV on average (44%, in 38 cases), and atoms and radicals by 0.45 eV (12%, in 17). rev-vdW-DF2 did so by 21% and 13%. In 70 random cases, two searches that were at least as thorough as this one differed by over 0.05 eV in five (by up to 1.2 eV, or about 50%), and in a sixth only one of them found a minimum with the molecule whole. So a lower structure is missed in a few per cent or more. In 25 cases, 1.3 to 2 times the area moved the energy by 0.02 eV on average (1%), and 0.19 at most. On ten metallic faces two more held layers moved CO's and O's energies by 0.06 eV on average (2%), and by 0.13 at most.", "adsorption_energy_eV": {"r²SCAN+rVV10": -1.21, "rev-vdW-DF2": -1.04, "vdW-DF2": -0.83}, "agreement": "The 3 functionals agree on the sign. They span 0.38 eV, or 31% of r²SCAN+rVV10's value.", "log10_of_the_desorption_rate_per_s": {"about": "Only an estimate, which takes the binding energy for the barrier. Its prefactor of 1e16 per second is assumed, and could be off by two or three powers of ten. Each 0.1 eV of error in the energy is about another, and r²SCAN+rVV10 mostly binds too strongly, so the true rate is probably higher, and may lie outside the range. A reaction may come first.", "150 °C": {"r²SCAN+rVV10": 2, "range_over_the_functionals": [2, 6]}, "300 °C": {"r²SCAN+rVV10": 5, "range_over_the_functionals": [5, 9]}}, "in_r²SCAN+rVV10": {"geometry": {"about": "A bond here is a distance within 0.4 Å of the sum of two covalent radii, or 0.3 Å with H.", "binding": "Its O is bonded to 1 Ru of the surface.", "bonds_to_the_surface": {"adsorbate O (which had bonds to 1 C) to surface Ru": {"ang": [2.13], "bond_index_ICOBI": [0.28]}}, "height_of_its_lowest_O_over_the_outermost_O_ang": 0.93, "its_most_changed_bonds_free_and_adsorbed_ang": {"C–O": [[1.203, 1.228]], "C–C": [[1.495, 1.476]], "C–H": [[1.114, 1.103], [1.087, 1.094], [1.093, 1.087], [1.093, 1.094]]}, "largest_move_in_the_slab_but_for_H_ang": {"Ru": 0.04}, "shortest_distance_to_its_periodic_images_ang": 8.97}, "parts_of_the_energy_eV": {"straining_the_slab": 0.03, "straining_the_adsorbate": 0.04, "joining_the_two_in_those_shapes": -1.28}, "rVV10's_term_within_the_whole_eV": -0.28, "bader_charges_e": {"net_on_the_adsorbate's_atoms": 0.02, "at_its_closest_bonds_before_and_after": {"adsorbate O (which had bonds to 1 C)": [-1.17, -1.17], "surface Ru": [-0.01, 0.18]}}, "dipole_of_the_free_adsorbate_debye": 2.85, "work_function_clean_and_covered_eV": [5.29, 4.02], "d_band_centre_of_the_clean_site_from_the_fermi_level_eV": {"Ru": -1.64}, "other_relaxed_structures": [{"binding": "1 of its C is bonded to 1 Ru of the surface; its O is bonded to 2 Ru of the surface.", "closest_bonds": ["adsorbate C (which had bonds to 1 C, 1 H and 1 O) to surface Ru (which had 1 O among its neighbours), 2.13 Å", "adsorbate O (which had bonds to 1 C) to surface Ru (which had 1 O among its neighbours), 2.12 Å"], "energy_from_the_same_zero_eV": -1.14}], "structure": {"about": "In Å, from the slab's nearest atom, with z along the outward normal.", "cell_ang": [[10.788, 0.0, 0.0], [-5.394, 9.343, 0.0], [0.0, 0.0, 28.0]], "adsorbate": ["C -0.40 0.25 4.42", "C -0.67 0.39 2.97", "O 0.10 -0.05 2.12", "H -0.36 1.24 4.87", "H 0.53 -0.29 4.60", "H -1.24 -0.27 4.89", "H -1.58 0.91 2.66"], "nearest_atoms_of_the_slab": ["Ru 0.00 0.00 0.00", "Ru -2.70 0.08 0.04", "Ru -1.42 2.30 0.04", "O -2.67 -1.55 1.20", "O 0.01 3.09 1.20", "O 2.71 -1.56 1.18", "Ru 2.72 0.09 0.05", "Ru 1.28 -2.39 0.05", "Ru 1.45 2.29 0.05", "Ru -1.26 -2.40 0.05", "Ru -3.96 2.28 0.06"]}}, "as_the_other_functionals_relaxed_it": {"rev-vdW-DF2": {"lattice_longer_by_percent": 0.5, "bond_from_its_O_to_Ru_ang": 2.12}, "vdW-DF2": {"lattice_longer_by_percent": 3.6, "bond_from_its_O_to_Ru_ang": 2.23}}, "orbital_levels_from_the_vacuum_eV": {"about": "An empty level within 1.2 eV of the vacuum is left out.", "r²SCAN+rVV10": {"free_adsorbate": {"highest_filled": -6.19, "lowest_empty": -1.66}}}, "runs_below": "They are those on the slab with its adsorbate, and any that ran out of memory. The references' had like inputs, and are left out with their warnings. The first steps were stopped after six on purpose, which the DFT code can call a failure.", "run_times": ["relaxations with a learned potential, and not DFT (75 atoms): 33 s on one shared H100.", "search for poses with the learned potential PET-MAD-S 1.6.0 and D3 (75 atoms): 730 s on 16 vCPUs (AMD EPYC).", "r²SCAN+rVV10 first steps from several poses in the DFT code, 3 runs (75 atoms): 442 to 736 s each on 8 vCPUs (AMD EPYC).", "r²SCAN+rVV10 relaxation, 2 runs (75 atoms): 162 to 618 s each on 8 vCPUs (AMD EPYC).", "r²SCAN+rVV10 single point, 2 runs (75 atoms): 307 to 473 s each on 8 vCPUs (AMD EPYC).", "rev-vdW-DF2 relaxation (75 atoms): 254 s on 8 vCPUs (Intel Xeon).", "rev-vdW-DF2 single point (75 atoms): 113 s on 8 vCPUs (AMD EPYC).", "vdW-DF2 relaxation (75 atoms): 441 s on 8 vCPUs (AMD EPYC).", "vdW-DF2 single point (75 atoms): 84 s on 8 vCPUs (AMD EPYC)."]}